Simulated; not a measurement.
{"formula": "Ba8Sb4H2O", "space_group": "I4/mmm", "property": "surface energy and band edges", "of": {"face": "(1 0 1)", "termination": "half a plane of BaO, with Ba at 0.43 Å beneath it as cut"}, "method": {"name": "r²SCAN+rVV10 on a slab, with HSE06 for the band edges that are marked so", "program": "dft", "known_error": "In our tests on ten faces, ionisation energies were on average 0.4 eV off in HSE06 and 0.8 in r²SCAN, and up to 1.1 and 1.7 too low (MgO), and seven faces' affinities 0.3 and 0.4 eV off on average, and up to 0.9 and 1.2; the surface energy is untested."}, "notes": ["The band edges are the crystal's own, and leave out the face's states in the gap.", "The cut leaves half of one plane on each side, and a face that ends in a whole plane can have very different values.", "The cut breaks 12.2 Ba–Sb (3.62 to 3.75 Å), 2.0 Ba–H (2.71 Å) and 2.0 Ba–O (2.59 to 3.19 Å) bonds per nm², for the two new faces together.", "The slab is bare and stoichiometric. A learned potential (PET-OMat) chose its cut and starting positions, from which r²SCAN+rVV10 relaxed it, with its middle held. A reconstruction may have been missed.", "The remaining notes are on the crystal's structure and ground state.", "Without spin–orbit coupling, a narrow gap in r²SCAN+rVV10 of a compound of Sb, Te, Hg or Tl can be too wide as well as too narrow.", "With spin–orbit coupling a gap in r²SCAN+rVV10 is usually too narrow, so it needn't be nearer the real one than the gap without."], "structure": {"cell": {"a": 5.182, "c": 37.761}, "sites": [["Ba", "4c", 0, 0.5, 0], ["Ba", "4d", 0, 0.5, 0.25], ["Ba", "4e", 0, 0, 0.0846], ["Ba", "4e", 0, 0, 0.3407], ["Sb", "4e", 0, 0, 0.1798], ["Sb", "4e", 0, 0, 0.433], ["O", "2a", 0, 0, 0], ["H", "4e", 0, 0, 0.2711]], "relaxed_in": "r²SCAN+rVV10", "starting_structure": "a calculated one from the Materials Project", "slab": {"atoms": 90, "thickness_A": 15.4, "surface_cell": {"a": 5.18, "b": 38.11, "gamma": 90.0}}}, "values": {"surface_energy_J_per_m2": 0.63, "ionisation_energy_eV": 2.49, "electron_affinity_eV": 1.59, "ionisation_energy_hse06_eV": 2.57, "electron_affinity_hse06_eV": 1.43, "gap_at_face_eV": 0.71, "filled_surface_states_above_valence_top_eV": 0.19, "tensile_surface_stress_averaged_over_directions_N_per_m": 0.2, "outer_atoms_move_out_from_slab_middle_A": {"Ba": 0.07, "O": -0.08}}, "ground_state": {"method": "r²SCAN+rVV10", "program": "dft", "energy_above_hull_meV_per_atom": 6, "magnetic_order": "none"}, "notes_on_the_results": {"notes": ["The values leave out spin–orbit coupling, which takes the crystal's gap from 0.90 to 0.72 eV, and can move both band edges.", "Another cut of this face gives 0.63 J/m², as the mean of its two sides."]}, "run_times": {"this_property": ["The learned potential PET-OMat, first guess at the structure, which DFT may not use (15 atoms): 12 s on 4 vCPUs (AMD EPYC).", "The learned potential PET-OMat, screening and relaxations of candidate slabs, 4 runs: from 65 s (at most 200 atoms, 1 face) to 7.9 min (at most 128 atoms, 13 faces) on 16 vCPUs, summing to 13 min.", "r²SCAN+rVV10 single point, 16 runs: from 16 s (30 atoms, 4 k-points, cell with vacuum) to 3.8 min (150 atoms, 6 k-points, cell with vacuum) on 16 vCPUs (AMD EPYC), summing to 18 min.", "r²SCAN+rVV10 single point, 5 runs (15 atoms): from 17 s (16 k-points, cell with vacuum) to 52 s (96 k-points) on 4 vCPUs (AMD EPYC), summing to 2.9 min.", "r²SCAN+rVV10 relaxation in a fixed cell, 10 runs (cell with vacuum): from 14 s (15 atoms, 25 k-points, 6 steps) to 5.0 min (150 atoms, 5 k-points, 7 steps) on 16 vCPUs (AMD EPYC), summing to 20 min.", "r²SCAN+rVV10 single point with band energies, 5 runs (cell with vacuum): from 32 s (30 atoms, 36 k-points, bands at 17 k-points) to 10 min (150 atoms, 6 k-points, bands at 13 k-points) on 16 vCPUs (AMD EPYC), summing to 20 min.", "r²SCAN+rVV10 single point with band energies (15 atoms, 49 k-points, bands at 1 k-point): 16 s on 4 vCPUs (AMD EPYC).", "HSE06 single point with band energies (15 atoms, 49 k-points, bands at 3 k-points): 30 s on 32 vCPUs (AMD EPYC).", "HSE06 single point, 3 runs (cell with vacuum): from 34 s (15 atoms, 16 k-points) to 9.1 min (60 atoms, 4 k-points) on 16 vCPUs (AMD EPYC), summing to 12 min.", "Together these used 22 vCPU-hours.", "These runs were for 5 cuts of its faces together."]}}